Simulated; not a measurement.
{"reaction": "SiCl3(OSiMe3) → SiCl3 + OSiMe3", "what": "Loss of OSiMe3 from trichloro(trimethylsiloxy)silane as a radical, in the gas", "ligands": {"OSiMe3": "trimethylsiloxo"}, "about": "Each species is calculated as one uncharged molecule in vacuum, in its lowest form found, whatever its form in a real solid, liquid or vapour. Molecules are chosen to fill series, and some have never been made.", "series": ["Loss of OSiMe3 from MCl3(OSiMe3) as a radical, in the gas", "Loss of X from SiCl3X as a radical, in the gas", "Loss of OSiMe3 from Si(OSiMe3)Z3 as a radical, in the gas"], "method": {"program": "The DFT code, in Gaussian basis sets, with all electrons and scalar relativity (X2C).", "structures": "Shapes, conformers and spins were searched with the learned potential OrbMol-v2. The lowest few of each spin were then relaxed in PBE0-D3(BJ), which also gave the harmonic vibrations. That used x2c-TZVPPall on C and H, and the energies' basis on other atoms.", "energies": "Single points on those structures, each with a search for lower electronic states, in x2c-TZVPPall (quadruple zeta from K on) with added diffuse functions, and with no counterpoise correction. Open shells are unrestricted, and so is a singlet where that lowers it. Each species has the spin that is lowest in ωB97M-V, which is the main method. ωB97M(2) is a double hybrid.", "CCSD(T)": "On restricted Hartree–Fock orbitals, in x2c-TZVPPall, plus MP2's change on going to x2c-QZVPPall with added diffuse functions. Hf to Hg instead have cc-pwCVTZ-PP and cc-pwCVQZ-PP, with core potentials. The valence is correlated, with any shells just under it, and the rest is frozen. It isn't extrapolated to a complete basis.", "thermal_terms": "An ideal gas at 1 bar, of rigid rotors with PBE0-D3(BJ)'s unscaled harmonic vibrations. The entropy of modes under about 100 cm⁻¹ is damped by Grimme's formula. Only one conformer counts, so entropies and free energies of floppy molecules are rough. All the methods share these terms, and the spin–orbit shift.", "charges_and_bond_orders": "Intrinsic charges and spin populations come from the DFT code's own form of intrinsic atomic orbitals, and bond orders are Wiberg–Mayer indices in similar orbitals.", "spin_orbit_coupling": "Only degenerate radicals' first-order lowering is counted, from their PBE0 orbitals, or for a free atom from the DFT code's built-in PBE atom."}, "check_against_measurements": "This reaction counts as unchecked, as the check had too few cases like it. On 36 measured main-group bond enthalpies (nearly all to H, halogens or alkyls, and none of them to Ga or In), ωB97M-V is off by a mean of 10 kJ/mol (3.1%), and passes the marks that were set beforehand.", "check_of_the_search": "Of 139 random reactions that were searched again, with 2.5 times the effort and other random starts, 0 of 263 species and 2 of 32 saddles came out over 4 kJ/mol lower. The largest fall in a barrier was 41 kJ/mol (13%). The reaction enthalpies moved by a mean of 0.1 kJ/mol (0.04%). That leaves out 1 whose repeat hadn't ended.", "products_less_reactants": {"enthalpy_at_298_K_kJ_per_mol": {"ωB97M-V": 573.5, "PBE0-D3(BJ)": 543.9, "r²SCAN-D4": 535.7, "ωB97M(2)": 576.9, "CCSD(T)": 579.5}, "agreement": "The 5 values agree on its sign. They span 44 kJ/mol, or 8% of ωB97M-V's.", "its_parts_kJ_per_mol": {"ωB97M-V electronic energy": 584.4, "spin–orbit shift": -0.7, "PBE0-D3(BJ) zero-point energy": -11.5, "heating to 298 K": 1.4}, "PBE0-D3(BJ)_entropy_at_298_K_J_per_mol_K": 185, "ωB97M-V_Gibbs_energy_at_1_bar_kJ_per_mol": {"298 K": 518, "500 K": 478, "700 K": 439}, "D3(BJ)_dispersion's_part_of_PBE0's_value_kJ_per_mol": 17.0}, "the_broken_bond_in_PBE0-D3(BJ)": {"ligand": "OSiMe3", "distances_Å": {"Si–O": 1.59}, "bond_order": 0.83, "relaxed_force_constant_N_per_m": 576, "ligand's_intrinsic_charge_e": -0.4, "ligand's_Bader_charge_e": -0.79, "electronic_energy_to_part_the_unrelaxed_fragments_kJ_per_mol": 557, "their_relaxation_afterwards_kJ_per_mol": {"the rest": -1, "the ligand": -3}}, "ceilings_on_the_rate": {"method": "A rough ceiling, as no path was searched: the equilibrium constant, times the rate at which the two products would rejoin if every collision of hard spheres 5 Å across did so, and at most kT/h. A barrier to rejoining, a change of spin or the need to line up makes the real rate lower, perhaps by powers of ten. It's the forward rate alone, in the high-pressure limit, so a small molecule at a reactor's pressure can be far slower, and a surface far faster. The rates aren't checked against measurements, and an error of 10 kJ/mol changes one 8-fold at 300 °C. The methods share their entropies, whose error can be tenfold too, and isn't in the spread.", "200 °C": {"log10_of_the_rate_per_s": {"ωB97M-V": -43.7, "PBE0-D3(BJ)": -40.4, "r²SCAN-D4": -39.5, "ωB97M(2)": -44.1, "CCSD(T)": -44.4}, "spread_across_methods_in_powers_of_ten": 4.8, "in_ωB97M-V": {"set_by": "the products' parting", "ΔH_kJ_per_mol": 572, "log10_of_the_prefactor_of_exp(−ΔH/RT)_per_s": 19.5}}, "300 °C": {"log10_of_the_rate_per_s": {"ωB97M-V": -32.6, "PBE0-D3(BJ)": -29.9, "r²SCAN-D4": -29.2, "ωB97M(2)": -32.9, "CCSD(T)": -33.2}, "spread_across_methods_in_powers_of_ten": 4.0, "in_ωB97M-V": {"set_by": "the products' parting", "ΔH_kJ_per_mol": 571, "log10_of_the_prefactor_of_exp(−ΔH/RT)_per_s": 19.4}}, "400 °C": {"log10_of_the_rate_per_s": {"ωB97M-V": -24.8, "PBE0-D3(BJ)": -22.5, "r²SCAN-D4": -21.9, "ωB97M(2)": -25.1, "CCSD(T)": -25.3}, "spread_across_methods_in_powers_of_ten": 3.4, "in_ωB97M-V": {"set_by": "the products' parting", "ΔH_kJ_per_mol": 570, "log10_of_the_prefactor_of_exp(−ΔH/RT)_per_s": 19.4}}}, "species": [{"species": "SiCl3(OSiMe3)", "name": "trichloro(trimethylsiloxy)silane", "formula": "C3H9Cl3OSi2", "spin": "singlet", "starts_relaxed": {"by the learned potential": 24, "by DFT, until clearly higher": 3}, "in_PBE0-D3(BJ)": {"bonds_to_the_centre": [{"ligand": "Cl", "count": 2, "distances_Å": {"Si–Cl": 2.038}, "bond_order": 0.87, "relaxed_force_constant_N_per_m": 285, "ligand's_intrinsic_charge_e": -0.32}, {"ligand": "Cl", "count": 1, "distances_Å": {"Si–Cl": 2.025}, "bond_order": 0.9, "relaxed_force_constant_N_per_m": 303, "ligand's_intrinsic_charge_e": -0.3}, {"ligand": "OSiMe3", "count": 1, "distances_Å": {"Si–O": 1.59}, "bond_order": 0.83, "relaxed_force_constant_N_per_m": 576, "ligand's_intrinsic_charge_e": -0.4}], "angles_degrees": {"Cl–Si–Cl": [108, 109], "Cl–Si–O": [110, 111]}, "centre's_charge_e": {"intrinsic": 1.33, "Bader": 3.07}, "dipole_moment_D": 2.56, "highest_filled_level_eV": -8.59, "orbital_gap_eV": 8.14, "zero_point_energy_kJ_per_mol": 320.0, "entropy_at_298_K_J_per_mol_K": 503, "strongest_harmonic_infrared_bands_[cm⁻¹,km/mol]": [[601, 189], [616, 187], [867, 219], [876, 168], [1110, 646]], "atoms_Å": "Si 0.000 0.000 0.000; Cl 1.543 -1.287 -0.337; Cl 0.335 0.931 1.776; Cl -0.023 1.390 -1.473; C -1.857 -3.491 -0.689; Si -2.125 -2.167 0.588; C -3.924 -1.750 0.786; C -1.337 -2.618 2.213; O -1.388 -0.773 0.023; H -2.330 -4.428 -0.385; H -0.792 -3.682 -0.833; H -2.282 -3.197 -1.651; H -4.487 -2.617 1.138; H -4.061 -0.942 1.508; H -4.357 -1.431 -0.165; H -0.269 -2.814 2.092; H -1.796 -3.519 2.628; H -1.452 -1.814 2.943"}}, {"species": "SiCl3", "name": "silicon trichloride", "formula": "Cl3Si", "spin": "doublet", "⟨S²⟩_in_ωB97M-V": 0.752, "starts_relaxed": {"by the learned potential": 16, "by DFT, until clearly higher": 3}, "in_PBE0-D3(BJ)": {"bonds_to_the_centre": [{"ligand": "Cl", "count": 3, "distances_Å": {"Si–Cl": 2.043}, "bond_order": 0.97, "relaxed_force_constant_N_per_m": 277, "ligand's_intrinsic_charge_e": -0.28}], "angles_degrees": {"Cl–Si–Cl": [109]}, "centre's_charge_e": {"intrinsic": 0.83, "Bader": 2.2}, "centre's_intrinsic_spin_population": 0.73, "dipole_moment_D": 0.56, "highest_filled_level_eV": -7.11, "orbital_gap_eV": 3.62, "zero_point_energy_kJ_per_mol": 13.2, "entropy_at_298_K_J_per_mol_K": 320, "strongest_harmonic_infrared_bands_[cm⁻¹,km/mol]": [[162, 2], [237, 5], [470, 19], [586, 336]], "atoms_Å": "Si 0.000 0.000 0.000; Cl 1.492 -1.090 -0.872; Cl 0.584 1.951 0.158; Cl -0.384 -0.747 1.862"}}, {"species": "OSiMe3", "name": "trimethylsiloxyl radical", "formula": "C3H9OSi", "smiles": "C[Si](C)(C)[O]", "spin": "doublet", "⟨S²⟩_in_ωB97M-V": 0.754}], "run_times": ["search over shapes, conformers and spins, with the learned potential OrbMol-v2, 3 runs (4 to 18 atoms): 11 to 109 s each on 4 vCPUs (AMD EPYC).", "PBE0-D3(BJ) relaxations and vibrations, in the DFT code (18 atoms): 361 s on 8 vCPUs (AMD EPYC).", "single points in four functionals, with PBE0's charges and bond orders, in the DFT code (18 atoms): 123 s on 8 vCPUs (AMD EPYC).", "PBE0-D3(BJ) relaxations and vibrations, in the DFT code, 2 runs (4 to 14 atoms): 65 to 69 s each on 4 vCPUs (AMD EPYC).", "single points in four functionals, with PBE0's charges and bond orders, in the DFT code, 2 runs (4 to 14 atoms): 15 to 90 s each on 4 vCPUs (AMD EPYC).", "CCSD(T) in a triple-zeta basis, and MP2 in a quadruple-zeta one, in the DFT code (18 atoms): 492 s on 32 vCPUs (Intel Xeon).", "CCSD(T) in a triple-zeta basis, and MP2 in a quadruple-zeta one, in the DFT code (4 atoms): 19 s on 8 vCPUs (AMD EPYC).", "CCSD(T) in a triple-zeta basis, and MP2 in a quadruple-zeta one, in the DFT code (14 atoms): 172 s on 16 vCPUs (AMD EPYC).", "PBE0-D3(BJ) single points of the two unrelaxed fragments, in the DFT code (14 atoms): 16 s on 4 vCPUs (AMD EPYC)."]}